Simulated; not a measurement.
{"formula": "TlBaO2Br", "space_group": "Cmcm", "property": "refractive index and optical absorption", "method": {"name": "r²SCAN by independent particles, moved to HSE06's gap, without excitons, local fields, phonons or spin–orbit coupling", "program": "dft", "known_error": "In our tests on 54 crystals with direct gaps over 1.2 eV, it missed the refractive index measured below the gap by 3% on average, while Abbe numbers were about a quarter too high, and absorption near the edge was often only half the measured."}, "notes": ["If p, d or f levels of Tl form a band edge, spin–orbit coupling mixes them, which can brighten a weak or forbidden transition, though not one that parity forbids, and can shrink the spread between polarisations.", "The onsets share the error of HSE06's gap. In our tests on 150 semiconductors to which it gave 1 to 4 eV, HSE06 missed the measured gap by 0.3 eV on average, and was up to about 1 eV too narrow in ionic ones.", "Coordinates of k are in the reciprocal axes of the conventional cell.", "The remaining notes are on the crystal's structure and ground state.", "The gap in r²SCAN is typically 20 to 30% too narrow, by our tests."], "structure": {"cell": {"a": 4.457, "b": 12.402, "c": 8.019}, "sites": [["Tl", "4a", 0, 0, 0], ["Ba", "4c", 0, 0.279, 0.25], ["Br", "4c", 0, 0.5591, 0.25], ["O", "8f", 0, 0.1561, 0.5507]], "relaxed_in": "r²SCAN", "starting_structure": "a calculated one from the Alexandria database"}, "values": {"refractive_index_at_long_wavelengths": 2.02, "electronic_permittivity": 4.07, "refractive_index_at_589_nm": 2.07, "refractive_index_at_589_nm_by_polarisation": {"along a": 2.01, "along b": 2.22, "along c": 1.98}, "birefringence_at_long_wavelengths": 0.215, "birefringence_at_589_nm": 0.234, "abbe_number": 26, "onset_of_direct_absorption_at_1_per_μm_eV": 4.04, "onset_above_band_gap_eV": 0.36, "onset_of_direct_absorption_at_10_per_μm_eV": 4.78, "direct_absorption_at_589_nm_per_μm": 0, "efficiency_of_an_ideal_solar_cell_0.5_μm_thick_by_direct_absorption_percent": 0.0}, "ground_state": {"method": "r²SCAN", "program": "dft", "energy_above_hull_meV_per_atom": 80, "magnetic_order": "none"}, "notes_on_the_results": {"notes": ["Every transition is moved up by 1.05 eV, which makes the least direct gap 4.00 eV, as in HSE06. The band gap in HSE06 is 3.67 eV, and without phonons nothing is absorbed between the two.", "The transition across r²SCAN's least direct gap, at a point near k = (0, 0.17, 0), is weak: its Kane energy 2|p|²/m is 0.49 eV, as a mean over polarisations (0.00 along a, 0.00 along b and 1.5 along c). The first transition at that point whose mean Kane energy is 1 eV or more lies 1.14 eV higher.", "Some polarisation reaches 1 per μm at 4.00 eV, and at 4.41 eV all of them do, a spread of 0.41 eV. By axis, it is first reached at 4.17 eV along a, 4.41 eV along b and 4.00 eV along c.", "Up to 11 eV, the mean ε₂, smoothed by 0.1 eV, has peaks of 7.9 at 6.7 eV and 5.1 at 9.5 eV.", "The remaining notes are on the crystal's structure and ground state.", "The crystal lies 80 meV per atom above another structure of this formula, one from our own calculations in space group C2/m."]}, "run_times": {"this_property": ["HSE06 single point with band energies (10 atoms, 48 k-points, bands at 1 k-point): 11 s on 16 vCPUs (Intel Xeon).", "r²SCAN single point with independent-particle optics (10 atoms, 80 k-points, 40-point k-mesh for the optics, 94 bands, k·p interpolation between the k-points): 65 s on 4 vCPUs (Intel Xeon).", "r²SCAN single point with independent-particle optics (10 atoms, 80 k-points, 1 k-point for the optics, 30 empty bands): 19 s on 4 vCPUs (Intel Xeon).", "Together these used 8.5 vCPU-minutes."]}}